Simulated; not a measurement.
{"formula": "Am4S7", "space_group": "P-42m", "property": "electric field gradients and quadrupole couplings", "method": {"name": "r²SCAN", "program": "dft", "known_error": "In our tests on 74 crystals, none a known magnet or with a U, 83 quadrupole couplings lay typically 10% from the measured ones, but small ones can be far off, and in four salts with nearly degenerate d orbitals Fe's Mössbauer splittings were mostly 1.6 to 3 times too large."}, "notes": ["The gradients are for atoms at rest. Vzz is the tensor's principal value of largest size. A coupling is the size of eQVzz/h, for the isotope's tabulated quadrupole moment Q (Stone, IAEA, INDC(NDS)-0833, 2021). A site's number counts its element's sites in the structure's order.", "Spin–orbit coupling is left out, which can move the gradients at and beside Am. In our tests it moved some heavy elements' by next to nothing, and Bi's in Bi₂Se₃ by over half.", "The gradients are those of the magnetic state, whose order, uneven filling of the orbitals or slight distortion can give a site a gradient or an asymmetry that the structure's symmetry forbids. Where it makes a site's atoms differ, the largest is given. An NQR line leaves out the hyperfine field of that order, which would split it.", "The remaining notes are on the crystal's structure and ground state.", "Nearly all the compounds of Am from which the hull is built are copies of like elements' compounds, so a missing competing phase is likelier than usual.", "A partly filled 5f shell has several states in r²SCAN, and a calculation can end in one that is up to 0.1 eV per atom above the lowest, with another gap and another ranking of the magnetic orders. In our tests against measurement, r²SCAN bound trivalent americium too weakly, by about 0.8 eV for each Am atom, and tetravalent by 0.4. So it can make americium divalent where it really isn't.", "The ground state's moments on americium are the spins alone, without the orbital moments that spin–orbit coupling brings. In trivalent americium, the usual kind, the orbital moment cancels the spin, so americium may really have no moment.", "r²SCAN puts the filled 5f levels of americium too high and the empty ones too low, which can close a gap, and then makes its magnetic order unreliable.", "r²SCAN can give a metal moments that are too large, or that the real one lacks, and can choose the wrong order."], "caution": "The crystal's structure or ground state is in some doubt; see the notes after the results.", "values": {"sites": {"Am": {"Vzz_1e21_V_per_m2": null}, "S1": {"Vzz_1e21_V_per_m2": -13.4, "asymmetry": 0.0, "Vzz_axis": "along c", "isotope": "33S", "quadrupole_coupling_size_MHz": 22.5, "highest_NQR_line_MHz": 11.2}, "S2": {"Vzz_1e21_V_per_m2": 17.2, "asymmetry": 0.24, "Vzz_axis": "at right angles to c (towards a neighbouring S)", "isotope": "33S", "quadrupole_coupling_size_MHz": 28.9, "highest_NQR_line_MHz": 14.6}, "S3": {"Vzz_1e21_V_per_m2": -0.95, "asymmetry": 0.47, "Vzz_axis": "along c (towards a neighbouring Am)", "isotope": "33S", "quadrupole_coupling_size_MHz": 1.59, "highest_NQR_line_MHz": 0.824}}}, "structure": {"cell": {"a": 5.541, "c": 7.922}, "sites": [["Am", "4n", 0.2452, 0.2452, 0.2777], ["S", "1a", 0, 0, 0], ["S", "2e", 0.5, 0, 0], ["S", "4n", 0.255, 0.255, 0.6411]], "relaxed_in": "r²SCAN", "starting_structure": "a guess, made by putting other elements into another crystal's structure, with its cell estimated from like compounds, by learned potentials and a fit to DFT's volumes"}, "ground_state": {"method": "r²SCAN", "program": "dft", "energy_above_hull_meV_per_atom": 59, "magnetic_order": "ferromagnetic"}, "notes_on_the_results": {"notes": ["In 10²¹ V/m², Vzz comes out as +15.9 (asymmetry 0.07) at Am. That isn't given as a value, since the f shell may be partly filled, and this calculation can't be relied on for which of its orbitals are filled.", "By Löwdin's projections, S1's p orbital along the axis of Vzz holds 1.57 electrons, and the two across it 1.30 each on average; S2's p orbital along the axis of Vzz holds 1.21 electrons, and the two across it 1.59 each on average; S3's p orbital along the axis of Vzz holds 1.52 electrons, and the two across it 1.50 each on average. These counts move charge from anions to cations, so they compare only between sites with like neighbours, and to about 0.03 electron. In our tests such counts followed large changes of a gradient, but not always those of about 10%.", "The remaining notes are on the crystal's structure and ground state.", "Spin–orbit coupling takes the ground state's density of states at the Fermi level from 0.80 to 1.02 per eV per atom. So large a change may come from a sharp peak, and is then unreliable."]}, "run_times": {"this_property": ["r²SCAN single point with electric field gradients, 2 runs (11 atoms, spin-polarised): 61 s (392 k-points) and 99 s (768 k-points) on 16 vCPUs (Intel Xeon).", "r²SCAN single point (11 atoms, 392 k-points, spin-polarised): 74 s on 16 vCPUs (Intel Xeon).", "Together these used 62 vCPU-minutes."]}}